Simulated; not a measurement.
{"material": "amorphous Al₉₅La₅ oxynitride with 50% N", "nominal_atomic_percent": {"Al": 43.18, "La": 2.27, "N": 27.27, "O": 27.27}, "how_its_cells_were_made": "The learned potential PET-MAD-S 1.6 cooled 6 melts of about 99 atoms (starting temperature 3300 to 3900 K) at 73 to 86 K/ps, with its pressure corrected to DFT's, to 45% of their starting temperature, and then to 300 K in a few ps. VASP, in r²SCAN+rVV10 without spin, then relaxed each glass's atoms and volume at 0 K. Springs kept the hot anions from pairing. So fast a quench leaves more disorder than a real glass has, and the composition may really crystallise or unmix.", "cells": 6, "density": {"method": "The volume that VASP's r²SCAN+rVV10 gave after the learned potential's quench.", "known_error": "It was 4% from the measured density (root mean square) in 45 oxide glasses and dense films.", "g_per_cm3": 3.38}, "thermal_conductivity": {"method": "Calculated by the harmonic theory of Allen and Feldman, in r²SCAN+rVV10 without spin, by our plane-wave PAW DFT code. That relaxed each cell's atoms again at its volume, to 0.003 eV/Å, and found its force constants by perturbation theory, at 500 eV and Γ. They were interpolated to 4×4×4 wavevectors, with the long-ranged forces of the Born charges. A mode's diffusivity sums its couplings to the others by the heat flux, and we gave that sum's delta function a Gaussian's standard deviation of 1.6 meV, which is four spacings of the lower half of the modes. The modes have Bose–Einstein statistics, and the structure is frozen at every temperature. Anharmonicity, the long free paths of sound waves, any electrons' heat and a film's interfaces are left out.", "known_error": "It usually reads low, and it failed its check on films. For about 55 bulk oxide glasses at room temperature, it gave a median 0.8 of the measured value, and 0.65 to 1.1 for eight in ten. About a quarter of those were measured as diffusivities, which we multiplied by our own heat capacities. For 19 oxide and nitride films the median was 0.8 too, but that range was 0.5 to 1.6, and it predicted the changes between one laboratory's films no better than assuming none. In–Zn and In–Ga–Zn oxides read 0.45 to 0.75, and no oxide of Hf or Zr could be checked. Other temperatures are nearly unchecked, and the cold values can be much lower still, as Si₃N₄'s was at 100 K.", "numerical_tests": "In tests on three to fourteen oxide cells each, other k-points, a higher cutoff or HSE06 moved the value at 300 K by under 2%. Twice the atoms moved Al₂O₃'s by 2%, and SiO₂'s by −1 ± 8%. VASP's force constants, with our own sum, agreed within 3% in two cells.", "at_300_k_w_per_m_k": 1.4, "its_standard_error_over_the_cells": 0.02, "by_cell_at_300_k_w_per_m_k": {"1": 1.46, "2": 1.41, "3": 1.29, "4": 1.41, "5": 1.39, "6": 1.43}, "thermal_diffusivity_at_300_k_mm2_per_s": 0.591, "by_temperature_w_per_m_k": {"100 K": 0.496, "150 K": 0.821, "200 K": 1.07, "250 K": 1.26, "300 K": 1.4, "400 K": 1.57, "500 K": 1.67, "600 K": 1.73}}, "minimum_thermal_conductivity": {"method": "Cahill and Pohl's formula, for comparison, with the speeds of sound from Voigt's averages of VASP's r²SCAN+rVV10 elastic constants. For those a learned potential proposed how the ions follow a strain.", "known_error": "For about 75 oxides and nitrides, the value at 300 K was a median 1.0 times the measured one, and 0.7 to 1.6 for eight in ten. Such cells' Young's moduli average about a fifth under the measured ones, so the speeds are probably a tenth low.", "longitudinal_and_transverse_speeds_km_per_s": [8.52, 4.77], "at_300_k_w_per_m_k": 1.5, "at_high_temperature_w_per_m_k": 2.0}, "thermodynamics": {"method": "Our harmonic sums over the same r²SCAN+rVV10 modes of our DFT code, at constant volume.", "known_error": "They weren't checked against measurements. They leave out anharmonicity, expansion, the glass transition and the configurational entropy.", "heat_capacity_j_per_g_k": {"100 K": 0.19, "150 K": 0.345, "200 K": 0.487, "250 K": 0.605, "300 K": 0.699, "400 K": 0.828, "500 K": 0.906, "600 K": 0.955}, "vibrational_entropy_at_300_k_j_per_k_and_mole_of_atoms": 12.9, "zero_point_energy_mev_per_atom": 91.1}, "vibrations": {"method": "Our sums over the same harmonic r²SCAN+rVV10 modes and Allen–Feldman diffusivities of our DFT code, with the cells pooled. A participation ratio is 1 where all atoms share a mode's energy equally.", "known_error": "They weren't checked against measurements. In four cells of various glasses, VASP's wavenumbers agreed within about 5 cm⁻¹ (root mean square). So small a cell describes the lowest band poorly, and overstates a localised mode's participation ratio.", "columns": ["per cent of the modes", "their mean diffusivity in mm²/s", "per cent of the conductivity at 300 K", "their mean participation ratio at Γ", "per cent of the infrared intensity at Γ, by the Born charges of every cell"], "by_wavenumber_per_cm": {"0 to 100": [2.5, 1.047, 6.8, 0.06, 0.5], "100 to 200": [9.0, 0.789, 17.8, 0.39, 1.8], "200 to 300": [14.4, 0.73, 24.6, 0.48, 3.4], "300 to 400": [14.5, 0.683, 20.9, 0.47, 6.6], "400 to 500": [12.2, 0.575, 12.7, 0.46, 8.5], "500 to 600": [12.6, 0.408, 7.9, 0.42, 18.8], "600 to 700": [12.5, 0.291, 4.6, 0.35, 27.3], "700 to 800": [10.7, 0.253, 2.7, 0.29, 21.3], "800 to 900": [8.2, 0.258, 1.7, 0.22, 9.1], "900 to 1000": [3.2, 0.208, 0.4, 0.1, 2.7], "1000 to 1100": [0.1, 0.021, 0.0, 0.02, 0.2]}}, "dielectric_response": {"method": "Perturbation theory in r²SCAN+rVV10 by our DFT code, on a shifted 2×2×2 mesh, with the ions' part from the harmonic modes at Γ. One soft mode can dominate that part in a cell, so these are medians over every cell.", "known_error": "These weren't themselves checked against measurements. In 356 oxide cells both constants were a median 2% above those of a method in VASP, whose static constant erred by about 25% against measured oxides. That one was 1.6 to 1.8 times too high for five of nine films with much La or Zr, and only 0.4 to 0.6 of the four highest measured constants, those of Nb₂O₅, SrTa₂O₆, LaLuO₃ and a bismuth borate.", "electronic_dielectric_constant": 3.71, "static_dielectric_constant": 11.0, "mean_born_charges_e": {"Al": 2.65, "La": 4.0, "N": -2.41, "O": -2.11}}, "run_times": ["r²SCAN+rVV10 relaxation, perturbation theory with a field and Allen–Feldman sums in our DFT code, 6 runs (99 atoms): 289 to 354 s each on 16 vCPUs (AMD EPYC)."]}